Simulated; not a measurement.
{"formula": "Tl3RuO7", "space_group": "Pbam", "property": "Mössbauer parameters", "of": {"nucleus": "99Ru"}, "method": {"name": "r²SCAN", "program": "dft", "known_error": "In our tests its isomer shifts missed 11 measured ones by 0.06 mm/s on average, of a range of 1.9."}, "notes": ["The parameters are for atoms at rest. Velocities are for the γ ray of 89.4 keV. The coupling is eQVzz, for the excited level's tabulated quadrupole moment Q of +231 mb (Stone, IAEA, INDC(NDS)-0833, 2021).", "The hyperfine field rests on the calculated magnetic order, leaves out its orbital and dipolar parts, which can be as large, and isn't given as a value. In our tests on two oxides, with parallel spins, it was 0.9 and 2.9 times the measured one.", "The isomer shift is against Ru metal, from the density at the nucleus by a straight line that is fitted to the measured shifts of 11 sites. Four of those are complex ions, which we calculated in salts of our own choice. We haven't compared this nucleus's calculated couplings with measured ones.", "Spin–orbit coupling is left out, which can move the gradients at and beside Tl. In our tests it moved some heavy elements' by next to nothing, and Bi's in Bi₂Se₃ by over half.", "The gradients are those of the magnetic state, whose order, uneven filling of the orbitals or slight distortion can give a site a gradient or an asymmetry that the structure's symmetry forbids.", "The gradient at Ru depends on how its open d shell is filled, which spin–orbit coupling, left out here, can change. In our tests on four salts of Fe with nearly degenerate d orbitals, the splittings were mostly 1.6 to 3 times too large.", "The remaining notes are on the crystal's structure and ground state.", "Without a U, r²SCAN can turn an insulating oxide or halide with moments into a metal.", "The magnetic orders were compared without spin–orbit coupling, which is strong on Ru, and can change which is lowest.", "r²SCAN can give a metal moments that are too large, or that the real one lacks, and can choose the wrong order."], "values": {"sites": {"Ru": {"isomer_shift_mm_per_s": 0.11, "quadrupole_coupling_mm_per_s": 0.66, "Vzz_1e21_V_per_m2": 8.47, "asymmetry": 0.17, "Vzz_axis": "towards a neighbouring O", "contact_hyperfine_field_T": null}}}, "structure": {"cell": {"a": 7.468, "b": 10.578, "c": 3.666}, "sites": [["Tl", "2a", 0, 0, 0], ["Tl", "4h", 0.229, 0.2397, 0.5], ["Ru", "2c", 0, 0.5, 0], ["O", "2d", 0, 0.5, 0.5], ["O", "4g", 0.1418, 0.3478, 0], ["O", "4g", 0.2254, 0.6027, 0], ["O", "4h", 0.0343, 0.8662, 0.5]], "relaxed_in": "r²SCAN", "starting_structure": "a guess, made by putting other elements into another crystal's structure, and relaxing or resizing it with learned potentials"}, "ground_state": {"method": "r²SCAN", "program": "dft", "energy_above_hull_meV_per_atom": 0, "magnetic_order": "antiferromagnetic"}, "notes_on_the_results": {"notes": ["At Ru the calculation gives a contact hyperfine field of size 39.0 T.", "By Löwdin's projections, Ru's d orbitals hold 5.96 electrons, and dxy + dx²−y² − (dxz + dyz)/2 − dz² is −0.04, with z along the axis of Vzz. These counts move charge from anions to cations, so they compare only between sites with like neighbours, and to about 0.03 electron. A positive imbalance makes Vzz more positive, but uneven p orbitals, which aren't counted, often outweigh it."]}, "run_times": {"this_property": ["r²SCAN single point with electric field gradients, 2 runs (44 atoms, spin-polarised): 59 s (96 k-points) and 90 s (200 k-points) on 16 vCPUs (Intel Xeon).", "r²SCAN single point (44 atoms, 150 k-points, spin-polarised): 2.6 min on 16 vCPUs (Intel Xeon).", "Together these used 81 vCPU-minutes."]}}